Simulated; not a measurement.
{"formula": "TbPaMoO6", "space_group": "P4_2nm", "property": "relaxed structure and formation energy", "method": {"name": "r²SCAN", "program": "Our DFT code, and our DFT code for spin–orbit coupling", "known_error": "On compounds of Pa to Cm in our tests, with or without rVV10, it missed over 50 measured formation enthalpies by 0.07 to 0.08 eV per atom and 147 volumes by 2.2% on average. Its competing phases and elements may have used any of our builds. Put on one zero, their energies agreed within 0.13 meV per atom in nine of ten, but about one magnetic run in fifty ended in another state."}, "notes": ["A learned potential took the relaxation's first steps, and DFT finished it. No distortion of lower symmetry was looked for, except any that an order of spins or orbitals brings, so the crystal may be unstable against one.", "The values with spin–orbit coupling rest on a further run, with no atom moved and the spins started along c. All the others leave it out. With Pa to Cm we haven't tested the coupling's effect on the formation energy against measurement, and it can differ much between functionals and between programs.", "The hull is built from a list of measured and predicted phases of these elements, in the same method. Most of those were relaxed by a learned potential and then loosely by DFT, which in a few left the potential's cell as it was.", "A label such as O1 counts that element's sites, in the structure's order.", "Our list of phases has no other structure of this formula, so none was compared.", "Few compounds of Pa have been made, so a missing competing phase is likelier than usual.", "Tb is calculated as trivalent, with its 4f electrons held in the core, so their moment and levels are left out. Its PAW file is pslibrary's, regenerated with an added f projector that was set by agreement with VASP.", "Protactinium has no stable isotope, so this crystal is radioactive.", "r²SCAN can choose the wrong magnetic order, or give one to a crystal that really has none."], "caution": "Some of these results are doubtful; see the notes after them.", "values": {"formation_energy_eV_per_atom": -3.184, "energy_above_hull_meV_per_atom": 204, "band_gap_eV": 0.46, "gap_is_direct": false, "least_direct_gap_eV": 0.55, "density_g_per_cm3": 7.68, "volume_Å3_per_atom": 13.98, "magnetic_order_without_4f_moments": "ferromagnetic", "kind_of_order_is_decided_in_this_method": false, "net_moment_without_4f_moments_μB_per_formula_unit": 2.0, "formation_energy_with_spin_orbit_eV_per_atom": -3.197, "band_gap_with_spin_orbit_eV": 0.48, "dimensions_of_bonding": 3, "is_polar": true, "nearest_neighbours_Å": {"Mo–O": 2.03, "Pa–O": 2.16, "Tb–O": 2.24}, "neighbours": {"Tb": "6 O (2 at 2.24, 2 at 2.26 and 2 at 2.32 Å) [TbO₆ octahedron, angles 74 to 103°]", "Pa": "6 O (2 at 2.16, 2 at 2.20 and 2 at 2.21 Å) [PaO₆ octahedron, angles 71 to 102°]", "Mo": "6 O (2 at 2.03, 2 at 2.04 and 2 at 2.08 Å) [MoO₆ octahedron, angles 77 to 101°]", "O1": "1 Mo at 2.04 Å, 1 Pa at 2.20 Å and 1 Tb at 2.24 Å", "O2": "1 Mo at 2.08 Å, 1 Pa at 2.16 Å and 1 Tb at 2.26 Å", "O3": "1 Mo at 2.03 Å, 1 Pa at 2.21 Å and 1 Tb at 2.32 Å"}, "shortest_distances_of_other_pairs_Å": {"Tb–Mo": 3.39, "Pa–Mo": 3.39, "Tb–Pa": 3.42}, "lowest_mixture_of_other_formulas": [{"formula": "TbPaO4", "space_group": "I4_1/amd", "share_of_atoms": 0.667, "formation_energy_eV_per_atom": -4.028, "structure_is_from": "the Materials Project"}, {"formula": "MoO2", "space_group": "P2_1/c", "share_of_atoms": 0.333, "formation_energy_eV_per_atom": -2.11, "structure_is_from": "the Materials Project"}], "energy_above_that_mixture_meV_per_atom": 204}, "structure": {"cell": {"a": 4.969, "c": 10.195}, "sites": [["Tb", "2a", 0, 0, 0], ["Pa", "2a", 0, 0, 0.335], ["Mo", "2a", 0, 0, 0.6677], ["O", "4c", 0.1816, 0.1816, 0.5109], ["O", "4c", 0.1928, 0.1928, 0.8226], ["O", "4c", 0.2115, 0.2115, 0.1752]], "relaxed_in": "r²SCAN", "before_relaxation": {"source": "a calculated one from the Alexandria database", "space_group": "P4_2nm", "cell": {"a": 5.03, "c": 10.274}, "sites": [["Tb", "2a", 0, 0, 0], ["Pa", "2a", 0, 0, 0.3367], ["Mo", "2a", 0, 0, 0.6694], ["O", "4c", 0.1835, 0.1835, 0.509], ["O", "4c", 0.1956, 0.1956, 0.8241], ["O", "4c", 0.2092, 0.2092, 0.1755]]}}, "notes_on_the_results": {"notes": ["Through its 6 O, Tb shares edges with 1 Pa and 1 Mo, and corners with 4 Pa and 4 Mo. Through its 6 O, Pa shares edges with 1 Tb and 1 Mo, and corners with 4 Tb and 4 Mo. Through its 6 O, Mo shares edges with 1 Tb and 1 Pa, and corners with 4 Tb and 4 Pa.", "The formation energy is relative to hcp Tb (with weak ferromagnetic 5d moments in r²SCAN; another order or stacking of that metal may lie slightly lower), tetragonal Pa, bcc Mo and O₂ molecules.", "Formation energies here have false steps from one lanthanide to the next. In our tests against measurement, and relative to La₂O₃, the sesquioxides in plain r²SCAN are bound too weakly by 0.4 eV for each Pr, 0.25 for Nd and 0.1 for Sm, and too strongly for Tb to Tm. The steps are smaller in alloys. The energy above the hull mostly cancels these steps. These calculations overstate the lanthanides' contraction. In our r²SCAN tests against measured cells, insulators' volumes were typically 2% too large with Pr or Nd and 1 to 2% too small with Dy to Tm, against 0.5% too large with Y, La or Lu. Tb's filled 4f level can really lie above the anions' bands, and narrow the gap greatly. Tb₂O₃'s measured optical gap is 3.8 eV (quoted by Gillen et al., arXiv:1208.0503), while in our test HSE06 gave 5.1 with Tb's 4f shell frozen.", "The magnetic order is undecided, since an order that lay near or below parallel spins in rougher runs has no final run on this structure.", "A distortion to a lower symmetry strains the crystal by up to 0.6% and shifts atoms by up to 0.05 Å, which is averaged out in the structure that is given. Before that averaging, Mo has 6 O at 1.99 to 2.11 Å.", "The band gap is indirect, from A to R. Both edges of the gap belong to the majority spin. The least direct gap within one spin lies at R.", "Spin–orbit coupling changes the gap by at most a third, and on average narrows the direct gaps by under a third of the least one, so the bands are taken not to be inverted by it.", "The earlier builds can't add it with PAW files that hold 4f electrons in the core. The two runs' gaps are 0.48 eV with the coupling and 0.48 eV without it. The gap with the coupling is given as it stands, so its difference from the ground state's own gap includes the change of PAW data.", "Without a U, the gap in r²SCAN of a compound with moments on an open d shell can be several times too narrow."]}, "run_times": {"relaxation_and_ground_state": ["The learned potential PET-OMat, first guess at the structure, which DFT may not use (18 atoms): 9 s on 4 vCPUs (AMD EPYC).", "Our DFT code, r²SCAN single point, 5 runs (18 atoms): from 25 s (64 k-points, light settings) to 67 s (144 k-points, spin-polarised) on 4 vCPUs (Intel Xeon), summing to 3.2 min.", "Our DFT code, r²SCAN single point, 11 runs (spin-polarised): from 19 s (36 atoms, 32 k-points, light settings) to 75 s (36 atoms, 84 k-points) on 16 vCPUs, summing to 6.8 min.", "Our DFT code, r²SCAN relaxation, 4 runs (spin-polarised): from 29 s (18 atoms, 64 k-points, 6 steps) to 3.9 min (36 atoms, 84 k-points, 6 steps) on 16 vCPUs (Intel Xeon), summing to 9.3 min.", "Our DFT code, r²SCAN single point with band energies, 3 runs (18 atoms, 168 k-points, spin-polarised): from 39 s (bands at 41 k-points) to 72 s (bands at 155 k-points) on 16 vCPUs (Intel Xeon), summing to 2.8 min.", "Our DFT code, r²SCAN single point with band energies (18 atoms, 48 k-points, bands at 18 k-points, spin-polarised): 91 s on 16 vCPUs (Intel Xeon).", "Our DFT code, r²SCAN+SOC single point with band energies (18 atoms, 48 k-points, bands at 18 k-points, with a search for the band edges over many further k-points): 5.2 min on 16 vCPUs (Intel Xeon).", "Together these used 7.0 vCPU-hours."]}}